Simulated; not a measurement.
{"formula": "LaCu9Al4", "space_group": "I4/mcm", "property": "optical response and colour of a metal", "method": {"name": "r²SCAN", "program": "dft", "known_error": "In our tests on 21 metals, its reflectance near 633 nm missed the measured one by 4 percentage points in the median, but by 19 to 28 in copper, TiN and AuAl₂, and in an earlier test by 38 in VN."}, "notes": ["The spectrum is that of independent particles, without local fields or spin–orbit coupling. The free electrons' damping isn't calculated, but taken as 0.1 eV. The transitions between bands are smeared by 0.1 eV, and their lifetimes, which would smooth peaks and dips, are left out.", "A reflectance is a flat surface's at normal incidence, and the colour is that of its mirror reflection in daylight. They and ε are means over polarisations. The film is free-standing and has that mean ε, and the sunlight is AM1.5G. The sphere is far smaller than the wavelength, and a value for a range is a mean over photon energy.", "r²SCAN puts the filled d bands of Cu too high, so any transitions from them begin too low, in a true metal by some tenths of an eV. r²SCAN misplaces the f levels of La, so the transitions from or to them are unreliable.", "The lowest plasmon is taken as the first energy at which ε₁ rises through zero with an ε₂ under 2, or under 5 if that zero is sharp. The strongest peak of energy loss can lie far higher. Over 8 eV ε₁ often grazes zero, so the plasmon can be many eV wide, and another zero could have counted. Its energy hasn't been tested against measurement."], "values": {"unscreened_plasma_energy_of_free_electrons_eV": 3.95, "least_unscreened_plasma_energy_over_polarisations_eV": 3.54, "polarisation_of_plasmon_and_onset": "along c", "lowest_plasmon_eV": 13.48, "interband_onset_eV": null, "reflectance_percent": {"450 nm": 58, "550 nm": 57, "633 nm": 60, "650 nm": 60}, "permittivity_at_633_nm": {"ε1": -6.6, "ε2": 16}, "interband_ε2": {"0.5 eV": 108, "0.75 eV": 67, "1 eV": 43, "1.25 eV": 24, "1.5 eV": 20, "2 eV": 16, "3 eV": 8.9, "5 eV": 6.9}, "plasmonic_quality_−ε1/ε2_at_633_nm": 0.41, "colour_CIELAB": {"L*": 80, "a*": 2, "b*": 0, "C*": 2}, "sunlight_absorbed_by_an_opaque_piece_percent": 33, "daylight_through_a_10_nm_film_percent": 28, "width_of_hyperbolic_range_eV": 0.0, "absorption_of_a_small_sphere_in_water_um2_per_um3": {"400 to 700 nm": 20, "700 to 1350 nm": 4.6}, "mean_interband_ε2_from_800_to_2500_nm": 47}, "structure": {"cell": {"a": 8.279, "c": 11.652}, "sites": [["La", "4a", 0, 0, 0.25], ["Cu", "4d", 0, 0.5, 0], ["Cu", "16k", 0.0597, 0.2045, 0], ["Cu", "16l", 0.1149, 0.6149, 0.3216], ["Al", "16l", 0.181, 0.681, 0.1201]], "relaxed_in": "r²SCAN", "starting_structure": "a guess, made by putting other elements into another crystal's structure, and relaxing or resizing it with learned potentials"}, "ground_state": {"method": "r²SCAN", "program": "dft", "energy_above_hull_meV_per_atom": 0, "magnetic_order": "none"}, "notes_on_the_results": {"notes": ["The free electrons' plasma energy is 3.95 eV (3.5 across c and 4.7 along c). The plasmon is given for light polarised along c, where the crystal conducts best. That polarisation's ε₁ first rises through zero at 3.64 eV, but with an ε₂ of 9.3 that is too damped to count as a plasmon. The lowest zero that is sharp, or has little loss, is the plasmon at 13.48 eV.", "Up to 8 eV, the mean ε₂ of the transitions between bands has a local peak of 11 at 3.8 eV. For light polarised along c, the ε₂ of the transitions between bands is already over 1 at 0.3 eV, the lowest energy that is looked at, so no onset is given. A clear window, in which it stays under 1 just above the plasmon, is looked for only where the plasmon lies under 5 eV.", "At 633 nm, depending on the polarisation, it reflects 61% across c and 57% along c, a contrast of 3 points by the unrounded values.", "Between 0.5 and 5 eV, a small sphere of it in water absorbs with its most prominent peak at 3.20 eV, where its cross-section for each volume is 42 μm² per μm³ and ε is −2.3 + 7.6i. By 5 eV that cross-section has risen further, to 77. The sphere's plasmon needs ε₁ near −3.5 and a small ε₂.", "From 3.43 eV to 3.64 eV, ε₁ is negative for one polarisation and positive for another, and that is the widest of several such stretches. But to count as hyperbolic it has to be larger in size than ε₂ in both, and no such range is 0.05 eV wide. Within that stretch it comes nearest at 3.51 eV, where ε is 0.50 + 9.2i across c and −0.47 + 8.7i along c."]}, "run_times": {"this_property": ["r²SCAN single point with independent-particle optics (28 atoms, 144 k-points, 72-point k-mesh for the optics, 343 bands, k·p interpolation between the k-points): 86 s on 16 vCPUs (Intel Xeon)."]}}